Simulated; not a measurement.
{"film": "amorphous In–Ga–Zn oxide (In:Ga:Zn = 5:1:3)", "defect": "an oxygen vacancy", "method": "Plane-wave PAW DFT in VASP 6.6.1, with the potentials In_d, Ga_d_GW, Zn, O and H, at 450 eV, in a periodic amorphous cell of about 72 metal atoms, made self-consistent at the one k-point (¼, ¼, ¼). Each run begins with a rough one in PBEsol, which in a charged cell gives a BRMIX warning, as it starts from neutral atoms. Every run is a single point at a structure that r²SCAN relaxed in our DFT code, in a cell that a learned potential had quenched. A defect's structure is a minimum from a search about one site. It needn't be the lowest there, nor its charge the stable one. The cell has one defect for about 100 O, and a uniform background cancels any charge. Its O are matched to the perfect film's by the least movement, which also names any vacant site, and a distance from the defect is from the nearest of that site and its H. The O K edge is the absorption of X-rays by one O's 1s electron, in the dipole approximation, as the mean of three polarisations. The cell is made self-consistent, without spin, with a whole 1s electron or half of one taken from that O and from the cell, in the meta-GGA r²SCAN or LAK. With that density held, the empty levels are found at four special k-points. A line's energy is its level, plus the cost in total energy of the whole hole in the same functional, plus one constant for each method, which puts crystalline ZnO's highest peak at 537.6 eV, the median of seven published spectra, which span 1.1 eV. Lines are Gaussians, 1 eV wide at half height, and there are no vibrations or excitations of a second electron. Everything is for 528 to 548 eV. The edge is where the cross-section first reaches 0.25 Mb, the mean energy is weighted by it, and a peak is a maximum that stands out by 3% of the highest. An initial-state shift is the depth of r²SCAN's 1s level with no hole, less the mean in the perfect cell. For that, the levels of the half of the atoms that lie furthest from the defect are aligned with the perfect cell's. The O is the hydroxyl's, or at a vacancy the one within 4 Å whose level the vacancy changes most, up or down. It's compared with the O at the same site of the perfect film. A film's spectrum would be the mean over all its O. The initial-state shifts aren't corrected for the charged defect's periodic images or background. In, Ga and Zn count as bonded to O within 2.65, 2.35 and 2.5 Å, and to H within 2.45, 2.2 and 2.25, and H to O within 1.3.", "film's_making": "The film is modelled by 6 cubic, periodic and stoichiometric cells of 168 atoms, with no surface and no hydrogen of their own. A learned potential cooled each from a melt, at 10 K/ps from 1,900 to 700 K, at no pressure. 2 more of this film's cells were dropped for beginning to crystallise. r²SCAN relaxed the cells to zero pressure, though a cube keeps a shear stress of about 1 GPa, and aged them: it put a vacancy (neutral, and +2) or a proton at each O, or a hydride beside each metal atom, relaxed, undid that and relaxed again, and kept any form that was over 0.04 eV lower with no O–O or metal–metal bond. A wider search can still find lower ones. A sputtered or ALD film isn't made so, and its structure may differ.", "known_errors": "At three sites in r²SCAN with a whole hole, a 3×3×3 mesh in place of the four k-points changed the cross-section by 1% on average, and moved the edge and peaks by at most 0.1 eV, though a faint peak can come or go. No larger cell was tried, and no second code has repeated a spectrum.", "lab_check": "Six measured peaks of crystalline β-Ga₂O₃, In₂O₃ and Mg(OH)₂ were compared with our nearest ones. On the scale that we had fixed beforehand, from the highest peaks of ZnO and MgO, r²SCAN's with a whole hole were 1.0 eV off on average, or 30% of the peaks' spacing, which misses our bar of 15%. That matched different peaks of MgO, so after seeing the spectra we set the scale here on ZnO alone. On it the miss is 0.5 eV (15%) with a whole hole in either functional, which is no fresh test. Half a hole does as well on the oxides, but gives no separate first peak in the hydroxide. The heights weren't checked, and we found no measured spectrum of a film like these or of a defect.", "series": "O K edges: oxygen vacancies in amorphous In–Ga–Zn oxide (In:Ga:Zn = 5:1:3)", "cell": {"name": "cell 6, site 130", "atoms_with_no_defect": "In40 Ga8 Zn24 O96", "side_Å": 12.89, "film's_density_g/cm³": 6.31}, "charge": "+2", "metals_about_the_vacant_site_in_the_perfect_film": "InZn3", "atoms_within_4_Å_of_the_defect_or_described_below,_by_their_numbers_in_this_cell,_xyz_in_Å": "the vacant site: 0.00 0.00 0.00; O 119: 1.07 -0.05 -1.72; Zn 58: -0.15 -1.52 -1.52; In 38: -0.12 1.67 -1.37; O 145: 1.34 -0.67 1.70; Zn 50: 2.19 -0.61 -0.08; Zn 48: -0.43 -0.44 2.25; O 152: -1.93 -0.47 -1.46; O 94: 0.91 2.67 0.17; In 28: -2.77 0.43 0.38; O 80: -2.15 -0.98 1.76; O 164: -1.12 -2.76 -0.40; O 75: -2.16 2.14 -0.92; O 130: -0.62 1.42 2.88; O 111: 3.50 0.85 0.10; In 20: 0.58 2.97 2.22; O 158: -0.84 1.30 -3.43; O 91: 2.86 -2.41 -0.51; Zn 57: -2.58 -2.38 -1.72", "O": "atom 119", "is": "the most changed O within 4 Å", "neighbours_(and_how_many_O_each_metal_has)": "Zn at 1.92 Å (4 O), Zn at 2.06 Å (4 O), In at 2.13 Å (5 O), In at 2.37 Å (6 O)", "from_the_defect_Å": 2.03, "in_the_perfect_film": "In at 2.12 Å (6 O), In at 2.24 Å (6 O), In at 2.24 Å (6 O), Zn at 2.48 Å (5 O)", "moved_from_there_Å": 0.79, "initial-state_shift_in_r²SCAN_eV": 0.88, "of_which_the_change_from_the_perfect_film_eV": 0.97, "absorption_in_the_perfect_film": {"cross-section_in_Mb_at_every_0.5_eV_from_528_eV": {"r²SCAN, whole hole": "0.00 0.00 0.00 0.00 0.02 0.06 0.17 0.40 0.76 1.07 1.16 1.06 0.84 0.62 0.56 0.56 0.53 0.57 0.63 0.61 0.58 0.61 0.64 0.58 0.49 0.42 0.37 0.33 0.29 0.28 0.31 0.36 0.38 0.36 0.33 0.33 0.31 0.30 0.34 0.38 0.38", "r²SCAN, half a hole": "0.00 0.00 0.00 0.02 0.06 0.12 0.25 0.47 0.78 1.07 1.25 1.24 1.00 0.80 0.73 0.66 0.66 0.76 0.80 0.73 0.73 0.79 0.79 0.72 0.60 0.51 0.47 0.40 0.35 0.35 0.39 0.43 0.42 0.40 0.39 0.36 0.33 0.36 0.39 0.40 0.40", "LAK, whole hole": "0.00 0.00 0.00 0.01 0.02 0.07 0.18 0.42 0.77 1.05 1.13 1.05 0.83 0.60 0.53 0.53 0.51 0.55 0.60 0.58 0.55 0.58 0.61 0.55 0.48 0.41 0.36 0.33 0.29 0.28 0.31 0.35 0.38 0.36 0.32 0.32 0.30 0.30 0.34 0.37 0.38"}, "peaks_in_eV_(and_Mb)": {"r²SCAN, whole hole": "532.9 (1.16), 537.0 (0.63), 538.9 (0.64), 544.0 (0.38)", "r²SCAN, half a hole": "533.2 (1.27), 536.8 (0.80), 538.8 (0.80), 543.7 (0.43)", "LAK, whole hole": "532.9 (1.13), 537.0 (0.60), 538.9 (0.61), 544.0 (0.38)"}, "edge_eV": {"r²SCAN, whole hole": 531.22, "r²SCAN, half a hole": 531.01, "LAK, whole hole": 531.19}, "mean_energy_eV": {"r²SCAN, whole hole": 537.9, "r²SCAN, half a hole": 537.89, "LAK, whole hole": 537.89}}, "absorption_with_the_defect": {"cross-section_in_Mb_at_every_0.5_eV_from_528_eV": {"r²SCAN, whole hole": "0.00 0.00 0.00 0.00 0.00 0.02 0.07 0.18 0.45 0.79 0.99 1.10 1.07 0.85 0.73 0.69 0.72 0.88 0.84 0.63 0.52 0.49 0.51 0.49 0.49 0.51 0.47 0.37 0.31 0.31 0.34 0.34 0.31 0.31 0.34 0.36 0.37 0.38 0.39 0.39 0.36", "r²SCAN, half a hole": "0.00 0.00 0.00 0.00 0.01 0.04 0.12 0.27 0.52 0.76 0.94 1.10 1.15 1.02 0.90 0.80 0.92 1.07 0.96 0.81 0.71 0.68 0.65 0.64 0.67 0.65 0.54 0.43 0.40 0.42 0.42 0.38 0.36 0.36 0.40 0.41 0.41 0.43 0.43 0.41 0.38", "LAK, whole hole": "0.00 0.00 0.00 0.00 0.00 0.02 0.08 0.21 0.50 0.82 0.99 1.09 1.01 0.80 0.69 0.66 0.70 0.86 0.80 0.59 0.48 0.45 0.47 0.47 0.48 0.50 0.46 0.36 0.30 0.30 0.33 0.34 0.31 0.30 0.33 0.36 0.37 0.38 0.38 0.37 0.36"}, "peaks_in_eV_(and_Mb)": {"r²SCAN, whole hole": "533.7 (1.12), 536.7 (0.90), 543.3 (0.35)", "r²SCAN, half a hole": "533.8 (1.15), 536.5 (1.07), 540.1 (0.67), 546.8 (0.43)", "LAK, whole hole": "533.6 (1.10), 536.6 (0.88), 540.5 (0.50), 543.3 (0.34)"}, "edge_eV": {"r²SCAN, whole hole": 531.66, "r²SCAN, half a hole": 531.44, "LAK, whole hole": 531.58}, "mean_energy_eV": {"r²SCAN, whole hole": 538.18, "r²SCAN, half a hole": 538.24, "LAK, whole hole": 538.13}}, "change_from_the_perfect_film_eV": {"edge": {"r²SCAN, whole hole": 0.44, "r²SCAN, half a hole": 0.43, "LAK, whole hole": 0.4}, "mean energy": {"r²SCAN, whole hole": 0.27, "r²SCAN, half a hole": 0.35, "LAK, whole hole": 0.24}}, "run_times": ["r²SCAN ground state, with core levels and field gradients, in VASP, 2 runs (167 to 168 atoms): 766 to 793 s each on 16 vCPUs (AMD EPYC, Intel Xeon).", "r²SCAN single point with a core hole, and its absorption at that density, in VASP, 2 runs (167 to 168 atoms): 2,202 to 2,205 s each on 16 vCPUs (AMD EPYC, Intel Xeon).", "r²SCAN single point with half a core hole, and its absorption at that density, in VASP, 2 runs (167 to 168 atoms): 2,064 to 2,267 s each on 16 vCPUs (AMD EPYC, Intel Xeon).", "LAK single point with a core hole, and its absorption at that density, in VASP, 2 runs (167 to 168 atoms): 2,338 to 4,178 s each on 16 vCPUs (AMD EPYC).", "LAK ground state, with core levels and field gradients, in VASP, 2 runs (167 to 168 atoms): 724 to 1,006 s each on 16 vCPUs (AMD EPYC, Intel Xeon)."]}